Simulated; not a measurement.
{"formula": "Na3Pa2NpTe6", "space_group": "C2/m", "property": "band gap", "method": {"name": "HSE06, without phonons or spin–orbit coupling", "program": "dft", "known_error": "In our tests HSE06 left no gap in two magnets that are measured to have one of about 1 eV or more."}, "notes": ["The calculation keeps the crystal's symmetry, so it could miss a gap that needs orbitals or charges to order, or atoms to pair.", "The remaining notes are on the crystal's structure and ground state.", "Few compounds of Pa have been made, so a missing competing phase is likelier than usual.", "A partly filled 5f shell has several states in r²SCAN, and a calculation can end in one that is up to 0.1 eV per atom above the lowest, with another gap and another ranking of the magnetic orders. In our tests, r²SCAN's volumes for metals with moments on uranium, plutonium or americium ran from 6% too small to 15% too large.", "The ground state's moments on protactinium and neptunium are the spins alone, without the orbital moments that spin–orbit coupling brings. The real moments on protactinium and neptunium, and their order, may be quite different, and in many such metals they vanish.", "DFT can miss strong correlation in the 5f bands of protactinium and neptunium, so the real states at the Fermi level may be quite different.", "r²SCAN+rVV10 can give a metal moments that are too large, or that the real one lacks, and can choose the wrong order."], "structure": {"cell": {"a": 19.768, "b": 4.345, "c": 9.213, "beta": 105.96}, "sites": [["Na", "2a", 0, 0, 0], ["Na", "4i", 0.335, 0, 0.6637], ["Pa", "4i", 0.3299, 0, 0.16], ["Np", "2c", 0, 0, 0.5], ["Te", "4i", 0.1661, 0, 0.5917], ["Te", "4i", 0.1666, 0, 0.0835], ["Te", "4i", 0.4954, 0, 0.2496]], "relaxed_in": "r²SCAN+rVV10", "starting_structure": "a calculated one from the Alexandria database"}, "values": {"band_gap_eV": 0.0}, "ground_state": {"method": "r²SCAN+rVV10", "program": "dft", "energy_above_hull_meV_per_atom": 13, "band_gap_eV": 0.0, "band_gap_with_spin_orbit_eV": 0.0, "magnetic_order": "antiferromagnetic"}, "run_times": {"this_property": ["HSE06 single point with band energies (24 atoms, 12 k-points, bands at 5 k-points, spin-polarised): 26 min on 32 vCPUs (Intel Xeon).", "PBEsol+U single point, with its SCF unconverged, 3 runs (24 atoms, 5 k-points, spin-polarised): 5.2 to 22 min each on 16 vCPUs (Intel Xeon), summing to 36 min.", "PBEsol+U single point, with its SCF unconverged, 4 runs (24 atoms, 5 k-points, spin-polarised): 8.3 to 15 min each on 4 vCPUs (Intel Xeon), summing to 49 min.", "PBEsol+U single point, 7 runs (24 atoms, 5 k-points, spin-polarised): 4.2 to 15 min each on 16 vCPUs, summing to 67 min.", "PBEsol+U single point, 2 runs (24 atoms, 5 k-points, spin-polarised): 1.9 to 2.2 min each on 4 vCPUs (Intel Xeon).", "PBEsol+U search for the lowest filling of the orbitals (24 atoms, 5 k-points, spin-polarised, light settings): 11 min on 16 vCPUs (Intel Xeon).", "HSE06 single point with band energies, with its SCF unconverged, 6 runs (24 atoms, 12 k-points, bands at 5 k-points, spin-polarised): 3.2 to 13 min each on 32 vCPUs, summing to 45 min.", "Together these used 72 vCPU-hours."]}}